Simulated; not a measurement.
{"material": "amorphous Ge₃₅Te₄₆Se₁₉", "nominal_atomic_percent": {"Ge": 35.0, "Se": 19.0, "Te": 46.0}, "how_its_cells_were_made": "A learned potential (a NEP) cooled 6 melts of about 100 atoms (starting temperature 1200 K) at 0.7 K/ps, under 0.3 GPa, and another, PET-MAD, annealed them. VASP, in r²SCAN+rVV10 without spin, then relaxed each glass's atoms and volume at 0 K. The melts were cooled under a load, which was chosen to bring six trial glasses near their measured densities. So fast a quench leaves more disorder than a real glass has, and the composition may really crystallise or unmix.", "cell": "Number 5 of 6. One cell's values scatter about the glass's.", "atoms_in_the_cell": {"Ge": 35, "Se": 19, "Te": 46}, "structure": {"method": "A learned potential's quench, last relaxed in r²SCAN+rVV10 by our DFT code.", "cubic_cell_side_angstrom": 14.741, "positions_angstrom": {"Ge": [[6.35, 5.45, 11.14], [7.76, 10.42, 8.3], [6.93, 5.85, 13.54], [3.32, 6.97, 12.72], [6.84, 2.18, 12.69], [9.19, 7.1, 2.09], [14.25, 2.53, 13.15], [8.25, 13.72, 8.67], [8.78, 6.88, 8.96], [7.09, 12.37, 11.79], [5.95, 0.94, 6.73], [1.61, 12.84, 2.41], [11.35, 9.12, 9.32], [11.49, 1.29, 4.76], [13.37, 2.33, 9.52], [3.06, 4.85, 2.53], [12.8, 9.35, 0.63], [8.72, 5.71, 5.53], [9.38, 9.74, 13.72], [0.52, 1.75, 1.66], [4.32, 0.42, 8.72], [14.01, 5.87, 12.35], [10.46, 11.79, 10.65], [12.43, 12.45, 3.9], [1.1, 7.34, 0.88], [3.9, 10.63, 0.52], [7.24, 3.32, 1.74], [6.67, 7.1, 5.22], [2.72, 12.28, 11.29], [2.94, 4.76, 5.07], [14.7, 8.87, 8.6], [0.81, 9.39, 4.02], [6.2, 2.97, 5.29], [12.1, 5.63, 10.58], [0.24, 9.49, 12.42]], "Se": [[2.8, 12.81, 0.37], [9.21, 14.03, 10.81], [9.53, 8.66, 7.56], [11.63, 3.07, 6.35], [1.98, 5.63, 14.22], [11.68, 2.55, 2.71], [1.79, 0.39, 3.11], [9.99, 6.85, 10.99], [8.42, 3.52, 4.6], [1.53, 1.87, 14.26], [12.98, 4.29, 14.05], [8.45, 10.3, 10.96], [1.19, 9.51, 14.61], [2.61, 11.59, 8.95], [3.98, 5.22, 11.21], [9.44, 12.09, 7.46], [9.15, 4.91, 7.73], [6.51, 7.21, 9.54], [8.22, 1.12, 7.61]], "Te": [[0.19, 12.06, 12.08], [13.44, 7.05, 1.81], [12.71, 0.44, 12.76], [5.85, 13.32, 5.53], [12.24, 10.12, 5.17], [5.25, 5.16, 6.48], [4.53, 10.83, 12.47], [4.95, 2.48, 3.06], [1.85, 8.2, 10.83], [13.43, 14.57, 10.12], [1.75, 8.48, 6.55], [13.94, 11.98, 1.78], [5.42, 0.04, 13.39], [9.23, 1.89, 13.55], [5.49, 3.79, 14.35], [12.59, 8.48, 12.6], [6.99, 3.09, 10.24], [2.8, 7.73, 2.81], [10.76, 6.32, 4.05], [0.52, 3.49, 10.94], [2.79, 2.71, 8.5], [5.53, 13.95, 2.73], [10.25, 9.49, 1.69], [6.2, 11.34, 1.96], [8.19, 12.07, 14.46], [11.07, 3.27, 10.17], [12.83, 0.74, 1.36], [13.05, 10.85, 7.72], [14.08, 2.75, 7.02], [10.96, 11.95, 13.38], [13.41, 14.36, 5.37], [5.88, 9.26, 6.2], [9.27, 14.66, 4.86], [6.59, 7.0, 2.61], [0.99, 5.79, 6.54], [3.35, 0.21, 11.34], [12.77, 6.93, 8.23], [5.46, 7.94, 14.02], [10.2, 13.15, 2.73], [2.09, 13.94, 8.07], [5.86, 12.72, 8.85], [2.69, 2.22, 5.81], [7.8, 0.72, 0.98], [2.57, 11.44, 4.36], [0.46, 3.98, 2.97], [9.36, 5.78, 14.53]]}}, "density": {"method": "The volume that VASP's r²SCAN+rVV10 gave after the learned potential's quench.", "known_error": "It was about 4% under the measured density in 32 chalcogenide glasses and films.", "g_per_cm3": 5.14}, "thermal_conductivity": {"method": "Calculated by the harmonic theory of Allen and Feldman, in r²SCAN+rVV10 without spin, by our plane-wave PAW DFT code. That relaxed the cell's atoms again at its volume, to 0.003 eV/Å, and found its force constants by perturbation theory, at 300 eV and Γ. They were interpolated to 4×4×4 wavevectors. The long-ranged forces of the Born charges are left out in this cell, where the filled and empty levels at that k-point, which may be a defect's, lie within 0.5 eV, and the levels there are smeared by 0.05 eV. A mode's diffusivity sums its couplings to the others by the heat flux, and we gave that sum's delta function a Gaussian's standard deviation of 0.33 meV, which is four spacings of the lower half of the modes. The modes have Bose–Einstein statistics, and the structure is frozen at every temperature. Anharmonicity, the long free paths of sound waves, any electrons' heat and a film's interfaces are left out.", "known_error": "It usually reads low, and it failed its check on changes. For about 35 chalcogenide glasses and films at room temperature, it gave a median of about 0.75 of the measured value, and 0.6 to 1.15 for eight in ten. Most bulk selenides read about 0.7, as did Ge₂Sb₂Te₅, the best-measured film, while one laboratory's films and two Te-rich glasses mostly read high. It followed the changes among bulk Ge–Ga–Se glasses, but among like tellurides it did worse than assuming none. Other temperatures are unchecked, and many such glasses soften or crystallise below 600 K.", "at_300_k_w_per_m_k": 0.137, "along_x_y_and_z_at_300_k_w_per_m_k": [0.118, 0.145, 0.148], "by_temperature_w_per_m_k": {"100 K": 0.128, "150 K": 0.133, "200 K": 0.136, "250 K": 0.137, "300 K": 0.137, "400 K": 0.138, "500 K": 0.138, "600 K": 0.138}}, "run_times": ["r²SCAN+rVV10 relaxation, perturbation theory and Allen–Feldman sums in our DFT code (100 atoms): 897 s on 16 vCPUs (AMD EPYC)."]}